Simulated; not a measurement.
{"step": "HCO* → CH* + O*", "face": "Ir(211)", "about": "Part of a network of reactions for the thermal atomic layer deposition of Ir on itself. The slab was cut from the crystal at rev-vdW-DF2's lattice (a = 3.859 Å), and is 8.5 Å thick, with its lowest 50% of atoms held. It has (111) terraces three atoms wide, between (100) steps. In rev-vdW-DF2's tests of this slab with Cl, CO and an adatom, a finer k-mesh than the energies' moved an energy of adsorption by up to 0.008 eV (0.4%), a wider cell (where the site was the same) by 0.009 eV (0.5%), and more held layers by 0.02 eV (1.2%), where the percentages are of those energies' mean size.", "method": "Plane-wave PAW DFT in our DFT code. rev-vdW-DF2 made the structures and vibrations, from starts that learned potentials proposed, and r²SCAN+rVV10, optB88-vdW and RPBE are single points on those structures. optB88-vdW is close kin to rev-vdW-DF2, so their agreement shows little, and RPBE has no dispersion, so it binds large fragments too weakly. A star marks what is adsorbed. Each fragment is alone in its cell on a clean face, where a film that grows is crowded and rough. Energies are electronic, with no zero-point energy unless they say so. The slab is Ir72, with its lowest 36 atoms held, in a cell of 1.09 nm² by 25 Å, with a dipole correction. Its k-mesh is 2×2 shifted for structures and 3×3 shifted for energies, which are extrapolated from a Gaussian smearing of 0.2 eV. Each energy had a search for lower electronic states. rev-vdW-DF2's also tested for a magnet, and the other methods have spin only where it found one. Wavenumbers are with the slab held still, so by the reduced mass the stretch of a bond to one of its atoms is too low, by up to about half where that atom is much the lighter. Reactants and products are each at their lowest found, and apart, from runs that aren't among those timed here. Atoms count as bonded within 1.22 times the sum of their covalent radii plus 0.1 Å, and hollows of different stacking aren't told apart.", "search": "The learned potential PET-MAD began 18 scans and 40 guesses with the bonds half made, and refined the lowest, which it also tried at 24 other places. Another learned potential climbed from 32 copies of the lowest tops. DFT tried 2 of the lowest paths, and a lower one may exist. Moves between sites and conformers are taken to be faster than the step. One calculator jumped between all these structures, which is the likely cause of any warning on its trajectory's energy.", "known_errors": ["Against 15 barriers of small molecules on Ru, Rh, Ir and NiAl, derived from measurements (three are those of functionals that match molecular beams, one of them RPBE), the mean absolute error was 0.41 eV (46% of the mean size) in rev-vdW-DF2, 0.50 (55%) in r²SCAN+rVV10, 0.35 (39%) in optB88-vdW and 0.16 (18%) in RPBE. On average rev-vdW-DF2 put the 7 from the gas 0.56 eV (77%) too low, the 5 splittings on the surface 0.29 eV (31%) too low and the 3 recombinations 0.28 eV (22%) too high. In rev-vdW-DF2, 29 differences between them of over 0.2 eV (0.87 on average) were 58% off, and 86% had the right sign. So rev-vdW-DF2 missed our pass mark (0.2 eV and 25%, with differences under 50% off and 85% right in sign). RPBE met it. Trends between faces are barely tested. No measured case had a halogen, a precursor or a large ligand, or was on Mo or a silicide.", "A random 162 steps were searched again on PET-MAD alone, about three times as hard and from another seed. In rev-vdW-DF2 its top was over 0.1 eV lower (about 14% of a typical barrier) in 24, and that much higher in 11. Only 10 of the lower ones were converged saddles that lead to the products, and those were at most 0.5 eV lower.", "As a test of the program alone, VASP made r²SCAN+rVV10 single points on the same structures for 1099 steps of smaller fragments without spin. Its barriers differed from our DFT code's by a mean 0.004 eV (0.6% of their mean size), and by at most 0.03."], "outcome": "The top is a saddle that was converged on DFT's forces, with a negative curvature along its mode. DFT relaxations from its two sides gave the structures before and after it. Those could stop at 0.05 eV/Å, so either may be a shelf and no true minimum.", "top_above_the_reactants_eV": {"rev-vdW-DF2": 1.03, "r²SCAN+rVV10": 0.95, "optB88-vdW": 1.12, "RPBE": 1.37, "range": "0.42 eV, 38% of their mean size (0.17 eV without RPBE)"}, "reaction_energy_eV": {"rev-vdW-DF2": -0.4, "r²SCAN+rVV10": -0.48, "optB88-vdW": -0.35, "RPBE": -0.29, "range": "0.19 eV, 50% of their mean size (0.13 eV without RPBE)", "signs": "agree"}, "rates": {"about": "By transition-state theory, at kT/h over the highest in free energy of the top and the two sides, with no tunnelling, diffusion or count of equivalent paths. Where two fragments meet, a constant is per site, and is to be multiplied by both coverages. The adsorbate's atoms vibrate harmonically on a rigid slab, with imaginary modes and those under 50 cm⁻¹ raised to that, which understates the entropy of what is loosely bound.", "°C": [200, 300, 400], "forward": {"rev-vdW-DF2_zero_point_change_to_the_top_eV": -0.05, "rev-vdW-DF2_prefactor_over_the_top_at_300_°C_per_s": "1.7e+12", "log10_rate_constant_per_s": {"rev-vdW-DF2": [1.8, 3.6, 4.9], "r²SCAN+rVV10": [2.6, 4.3, 5.5], "optB88-vdW": [0.8, 2.8, 4.2], "RPBE": [-1.9, 0.6, 2.4], "range": [4.5, 3.7, 3.1], "range_without_RPBE": [1.8, 1.5, 1.3]}}, "backward": {"rev-vdW-DF2_zero_point_change_to_the_top_eV": 0.0, "rev-vdW-DF2_prefactor_over_the_top_at_300_°C_per_s": "4.9e+12", "log10_rate_constant_per_s": {"rev-vdW-DF2": [-2.5, 0.2, 2.0], "r²SCAN+rVV10": [-2.5, 0.1, 2.0], "optB88-vdW": [-2.9, -0.2, 1.8], "RPBE": [-5.0, -1.9, 0.3], "range": [2.5, 2.1, 1.7], "range_without_RPBE": [0.4, 0.4, 0.2]}}}, "in_rev-vdW-DF2": {"apart": {"HCO*": "C to 1 Ir; O to 1 Ir", "CH*": "C to 3 Ir", "O*": "O to 2 Ir"}, "along_the_path": {"before": {"eV_against_the_top_on_the_structures_mesh": -0.41, "parting_C1–O3_Å": 1.4, "bonded": "C to 2 Ir; O to 2 Ir"}, "top": {"eV_against_the_top_on_the_structures_mesh": 0.0, "parting_C1–O3_Å": 1.83, "bonded": "C to 3 Ir; O to 2 Ir"}, "after": {"eV_against_the_top_on_the_structures_mesh": -1.09, "parting_C1–O3_Å": 2.94, "bonded": "C to 3 Ir; O to 2 Ir"}}, "at_the_top": {"bonds_to_the_slab_Å": {"C1–Ir(s)": [2.01, 2.01, 2.35], "O3–Ir(s)": [1.99, 1.99]}, "own_bonds_Å": {"C1–H2": 1.1}, "bader_charge_e": -0.82, "bader_charges_e": {"C1": -0.19, "H2": 0.12, "O3": -0.76}, "work_function_eV": {"clean": 5.53, "with_it": 5.44}, "d_band_centre_of_the_bonded_atoms_when_clean_eV": -2.1, "largest_move_of_a_slab_atom_Å": 0.15, "wavenumbers_cm-1": "542i 285 412 457 459 607 808 977 2996", "structure_Å": "C1 0.00 0.00 0.26; H2 0.30 0.37 1.25; O3 -1.03 -1.26 1.09; Ir(s) -1.15 0.77 -1.20; Ir(s) 0.98 -0.98 -1.20; Ir(s) 1.36 1.67 -0.68; Ir(s) -2.72 -0.98 0.07; Ir(s) -0.41 -2.86 0.07"}}, "run_times": ["a search for a fragment's poses with the learned potential PET-MAD (75 atoms): 205 s on 16 vCPUs (Intel Xeon).", "a search for a step's saddles with the learned potential PET-MAD (75 atoms): 851 s on 16 vCPUs (AMD EPYC).", "rev-vdW-DF2 search for a saddle and its ends in our DFT code, with the learned potential PET-MAD choosing the steps (75 atoms): 513 s on 16 vCPUs (AMD EPYC).", "rev-vdW-DF2 relaxation of a slab in our DFT code (72 atoms): 37 s on 16 vCPUs (AMD EPYC).", "rev-vdW-DF2 single point on a slab in our DFT code, with a search for lower electronic states, 3 runs (72 to 75 atoms): 23 to 343 s each on 16 vCPUs (AMD EPYC).", "r²SCAN+rVV10 single point on a slab in our DFT code, with a search for lower electronic states, 2 runs (72 to 75 atoms): 120 to 283 s each on 16 vCPUs (AMD EPYC, Intel Xeon).", "optB88-vdW single point on a slab in our DFT code, with a search for lower electronic states, 2 runs (72 to 75 atoms): 48 to 121 s each on 16 vCPUs (AMD EPYC, Intel Xeon).", "RPBE single point on a slab in our DFT code, with a search for lower electronic states, 2 runs (72 to 75 atoms): 37 to 41 s each on 16 vCPUs (AMD EPYC).", "searches for saddles and their ends with a learned potential, and not DFT (75 atoms): 21 s on one shared H100.", "rev-vdW-DF2 force constants of an adsorbate by finite differences in our DFT code (75 atoms): 413 s on 16 vCPUs (AMD EPYC)."]}